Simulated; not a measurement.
{"formula": "NiIrCuSn", "space_group": "F-43m", "property": "optical response and colour of a metal", "method": {"name": "r²SCAN", "program": "dft", "known_error": "In our tests on 21 metals, its reflectance near 633 nm missed the measured one by 4 percentage points in the median, but by 19 to 28 in copper, TiN and AuAl₂, and in an earlier test by 38 in VN."}, "notes": ["The spectrum is that of independent particles, without local fields or spin–orbit coupling. The free electrons' damping isn't calculated, but taken as 0.1 eV. The transitions between bands are smeared by 0.1 eV, and their lifetimes, which would smooth peaks and dips, are left out.", "A reflectance is a flat surface's at normal incidence, and the colour is that of its mirror reflection in daylight. They and ε are means over polarisations. The film is free-standing and has that mean ε, and the sunlight is AM1.5G. The sphere is far smaller than the wavelength, and a value for a range is a mean over photon energy. The dip is the lowest clear local minimum from 390 to 750 nm, and its place is only rough.", "r²SCAN puts the filled d bands of Cu too high, so any transitions from them begin too low, in a true metal by some tenths of an eV.", "The lowest plasmon is taken as the first energy at which ε₁ rises through zero with an ε₂ under 2, or under 5 if that zero is sharp. The strongest peak of energy loss can lie far higher. Over 8 eV ε₁ often grazes zero, so the plasmon can be many eV wide, and another zero could have counted. Its energy hasn't been tested against measurement."], "values": {"unscreened_plasma_energy_of_free_electrons_eV": 5.72, "lowest_plasmon_eV": 13.93, "interband_onset_eV": null, "reflectance_percent": {"450 nm": 48, "550 nm": 49, "633 nm": 49, "650 nm": 51}, "permittivity_at_633_nm": {"ε1": -1.7, "ε2": 12}, "dip_in_reflectance": {"wavelength_nm": 590, "reflectance_percent": 46}, "interband_ε2": {"0.5 eV": 42, "0.75 eV": 22, "1 eV": 22, "1.25 eV": 23, "1.5 eV": 17, "2 eV": 12, "3 eV": 9.6, "5 eV": 6.8}, "plasmonic_quality_−ε1/ε2_at_633_nm": 0.13, "colour_CIELAB": {"L*": 75, "a*": -3, "b*": 1, "C*": 3}, "sunlight_absorbed_by_an_opaque_piece_percent": 40, "daylight_through_a_10_nm_film_percent": 31, "absorption_of_a_small_sphere_in_water_um2_per_um3": {"400 to 700 nm": 21, "700 to 1350 nm": 6.7}, "mean_interband_ε2_from_800_to_2500_nm": 24}, "structure": {"cell": {"a": 6.089}, "sites": [["Ni", "4a", 0, 0, 0], ["Ir", "4b", 0.5, 0.5, 0.5], ["Cu", "4c", 0.25, 0.25, 0.25], ["Sn", "4d", 0.75, 0.75, 0.75]], "relaxed_in": "r²SCAN", "starting_structure": "a calculated one from the Alexandria database"}, "ground_state": {"method": "r²SCAN", "program": "dft", "energy_above_hull_meV_per_atom": 84, "magnetic_order": "none"}, "notes_on_the_results": {"notes": ["The mean ε₁ first rises through zero at 2.05 eV, but with an ε₂ of 13 that is too damped to count as a plasmon. The lowest zero that is sharp, or has little loss, is the plasmon at 13.93 eV.", "Up to 8 eV, the mean ε₂ of the transitions between bands has a local peak of 9.0 at 6.7 eV. It is already over 1 at 0.3 eV, the lowest energy that is looked at, so no onset is given. A clear window, in which it stays under 1 just above the plasmon, is looked for only where the plasmon lies under 5 eV.", "The absorption of a small sphere of it in water has no strong, clear peak between 0.5 and 5 eV, but rises to 49 μm² per μm³ by 5 eV. The sphere's plasmon needs ε₁ near −3.5 and a small ε₂."]}, "run_times": {"this_property": ["r²SCAN single point with independent-particle optics (4 atoms, 1,024 k-points, 65 bands, k·p interpolation between the k-points): 31 s on 4 vCPUs (Intel Xeon)."]}}